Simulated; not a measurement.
{"formula": "ZrSnSe4", "space_group": "Cmc2_1", "property": "orbital make-up of the electronic states", "method": {"name": "r²SCAN+rVV10, with Löwdin's projections of the states", "program": "our DFT code", "known_error": "In our tests on 61 crystals, our DFT code and VASP agreed within 0.05 eV on a centre and 1 point on a share nine times in ten, but another choice of orbitals often changes a share by 10 to 60% of itself, and typically moves a centre by 0.1 eV, or by 0.3 for an early metal's d and 0.7 for a metal's p."}, "notes": ["Our DFT code projects the states on free atoms' orbitals, made orthogonal by Löwdin's method, and our own script averages over energy, so counts and shares are approximate.", "A shell's centre is the mean energy of the middle 80% of its filled states, over all its element's atoms, and its marks are the means around their 10% and 90% points. Its count includes its share of the bonds, so a formally empty shell has one too.", "Energies are from the valence-band top, and states are counted down to −17 eV. A shell may have gaps between its marks, so its centre is a mean and needn't be a level. Weight in a distant band can pull a mark far out, and the centre too.", "The shares of the highest filled and the lowest empty state are means over any states that are degenerate with them. Those within 0.3 eV can differ, since a flatter band nearby can outweigh that state.", "The rest of the states lies in shells that aren't named, such as most elements' outer s, or in no orbital, as between the atoms. Most metals' empty p shells aren't projected on, so their neighbours' counts and shares take in part of that weight.", "These states are calculated without spin–orbit coupling, which would split Se 4p and Sn 5p."], "caution": "The crystal's structure or ground state is in some doubt; see the notes after the results.", "structure": {"cell": {"a": 3.811, "b": 15.375, "c": 10.879}, "sites": [["Zr", "4a", 0, 0.1478, 0], ["Sn", "4a", 0, 0.2817, 0.2004], ["Se", "4a", 0, 0.1058, 0.7437], ["Se", "4a", 0, 0.2304, 0.4333], ["Se", "4a", 0, 0.4049, 0.6703], ["Se", "4a", 0, 0.4818, 0.4831]], "relaxed_in": "r²SCAN+rVV10", "starting_structure": "a calculated one from the Alexandria database"}, "values": {"filled_shells": {"Zr 4d": {"electrons_per_atom": 2.8, "centre_eV": null, "lower_mark_eV": null, "upper_mark_eV": -1.3}, "Sn 5s": {"electrons_per_atom": 1.5, "centre_eV": -6.87, "lower_mark_eV": -11.3, "upper_mark_eV": -2.0}, "Sn 5p": {"electrons_per_atom": 2.0, "centre_eV": null, "lower_mark_eV": null, "upper_mark_eV": -1.4}, "Se 4p": {"electrons_per_atom": 4.4, "centre_eV": -3.23, "lower_mark_eV": -5.7, "upper_mark_eV": -1.4}}, "shares_within_0.3_eV_of_the_valence_band_top_percent": {"Se 4p": 60, "Zr 4d": 17, "Sn 5p": 12, "Sn 5s": 8, "the rest": 3}, "shares_within_0.3_eV_of_the_conduction_band_bottom_percent": {"Zr 4d": 60, "Se 4p": 27, "Sn 5p": 4, "Sn 5s": 1, "the rest": 7}, "shares_of_the_highest_filled_state_percent": {"Se 4p": 60, "Zr 4d": 19, "Sn 5p": 12, "Sn 5s": 6, "the rest": 3}, "shares_of_the_lowest_empty_state_percent": {"Zr 4d": 60, "Se 4p": 25, "Sn 5p": 5, "Sn 5s": 3, "the rest": 8}}, "ground_state": {"method": "r²SCAN+rVV10", "program": "our DFT code", "energy_above_hull_meV_per_atom": 49, "magnetic_order": "none"}, "notes_on_the_results": {"notes": ["Part of Zr 4d lies far down, among the s bands, which pull its lower mark down to −9.2 eV, and can pull its centre too, which comes out at −3.11 eV, so neither is given as a value.", "Part of Sn 5p lies far down, among the s bands, which pull its lower mark down to −13.2 eV, and can pull its centre too, which comes out at −4.53 eV, so neither is given as a value.", "The remaining notes are on the crystal's structure and ground state.", "At its size, the gap in r²SCAN+rVV10 is typically 20 to 40% too narrow, by our tests, and can be under half the real one."]}, "run_times": {"this_property": ["Our DFT code, r²SCAN+rVV10 single point with density of states (12 atoms, 192 k-points, 1,125-point k-mesh for the density of states): 79 s on 16 vCPUs (AMD EPYC)."]}}